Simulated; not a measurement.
{"formula": "Ba2NiPt4Ge3", "space_group": "P-4m2", "property": "magnetic moments under pressure", "method": {"name": "r²SCAN, from cells of slightly less and more volume with the shape and atoms relaxed, at 0 K", "program": "dft", "known_error": "In our tests of r²SCAN on three strongly magnetic metals, the net moment's fall with pressure was within 12% of the measured one in two of them, but three times too small in YFe₂, and in 29 crystals whose d ln m/d ln V was 1 or more, another meta-GGA found no magnetic order in half, and typically differed by a factor of two in the rest."}, "notes": ["The values leave out spin–orbit coupling.", "The remaining notes are on the crystal's structure and ground state.", "r²SCAN can give a metal moments that are too large, or that the real one lacks, and can choose the wrong order."], "caution": "The crystal's structure or ground state is in some doubt; see the notes after the results.", "values": {"log_moment_slope_with_log_volume": 2.5, "hydrostatic_bulk_modulus_GPa": 97.3}, "structure": {"cell": {"a": 4.462, "c": 10.269}, "sites": [["Ba", "2g", 0, 0.5, 0.2429], ["Ni", "1a", 0, 0, 0], ["Pt", "1c", 0.5, 0.5, 0.5], ["Pt", "1d", 0, 0, 0.5], ["Pt", "2g", 0, 0.5, 0.8787], ["Ge", "1b", 0.5, 0.5, 0], ["Ge", "2g", 0, 0.5, 0.6221]], "relaxed_in": "r²SCAN", "starting_structure": "a calculated one from the Alexandria database"}, "ground_state": {"method": "r²SCAN", "program": "dft", "energy_above_hull_meV_per_atom": 102, "magnetic_order": "antiferromagnetic"}, "notes_on_the_results": {"notes": ["With 2% less and more volume (steps of 0.02 in ln V), and the shape and atoms relaxed, in the same magnetic order, the pressure changes by +2.09 and −1.81 GPa, which is a bulk modulus of 97.3 GPa. Each 1% of volume changes a by 0.30% and c by 0.40%.", "The integral of the spin density's size, which is 0.12 μB per atom, changes by −5.15% when squeezed and by +4.86% when stretched, so d ln m/d ln V is 2.50.", "The remaining notes are on the crystal's structure and ground state.", "In its magnetic order, a distortion shifts atoms by up to 0.03 Å, which is averaged out in the structure that is given."]}, "run_times": {"this_property": ["r²SCAN relaxation in a fixed cell, 8 runs (20 atoms, 216 k-points, spin-polarised): from 3.7 min (3 steps) to 7.1 min (4 steps) on 16 vCPUs (Intel Xeon), summing to 42 min."]}}